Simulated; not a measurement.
{"formula": "TiV2Mn", "space_group": "Immm", "property": "relaxed structure and formation energy", "method": {"name": "r²SCAN", "program": "dft", "known_error": "On alloys and other crystals with few anions or none in our tests, it missed measured formation enthalpies by 0.05 eV per atom and volumes by 1.5% on average. Its competing phases and elements may have used any of our builds. Put on one zero, their energies agreed within 0.13 meV per atom in nine of ten, but about one magnetic run in fifty ended in another state."}, "notes": ["A learned potential took the relaxation's first steps, and DFT finished it. No distortion of lower symmetry was looked for, except any that an order of spins or orbitals brings, so the crystal may be unstable against one.", "The hull is built from a list of measured and predicted phases of these elements, in the same method. Most of those were relaxed by a learned potential and then loosely by DFT, which in a few left the potential's cell as it was.", "In our tests the cohesive energies of 22 transition metals missed by 0.4 eV per atom on average, and a compound carries its elements' errors in proportion.", "The states at the Fermi level are averaged over about 0.1 eV.", "The formation energy is relative to ω-Ti (lower in r²SCAN than its usual form), bcc V and antiferromagnetic δ-Mn (lower in r²SCAN than its usual form)."], "structure": {"cell": {"a": 2.942, "b": 4.16, "c": 8.613}, "sites": [["Ti", "2a", 0, 0, 0], ["V", "4j", 0.5, 0, 0.2679], ["Mn", "2c", 0.5, 0.5, 0]], "relaxed_in": "r²SCAN", "before_relaxation": {"source": "a calculated one from the Alexandria database", "space_group": "Immm", "cell": {"a": 2.959, "b": 4.173, "c": 8.65}, "sites": [["Ti", "2a", 0, 0, 0], ["V", "4j", 0.5, 0, 0.2661], ["Mn", "2c", 0.5, 0.5, 0]]}}, "values": {"formation_energy_eV_per_atom": -0.064, "energy_above_hull_meV_per_atom": 54, "cohesive_energy_eV_per_atom": 4.38, "band_gap_eV": 0.0, "states_at_fermi_level_per_eV_per_atom": 1.0, "unenhanced_sommerfeld_coefficient_mJ_per_K2_per_mol_of_atoms": 2.36, "density_g_per_cm3": 6.45, "volume_Å3_per_atom": 13.18, "magnetic_order": "none", "dimensions_of_bonding": 3, "is_polar": false, "nearest_neighbours_Å": {"V–Mn": 2.48, "Ti–Mn": 2.55}, "neighbours": {"Ti": "4 Mn at 2.55 Å, 8 V (4 at 2.74 and 4 at 2.88 Å) and 2 Ti at 2.94 Å", "V": "4 Mn (2 at 2.48 and 2 at 3.11 Å), 6 V (4 at 2.57 and 2 at 2.94 Å) and 4 Ti (2 at 2.74 and 2 at 2.88 Å)", "Mn": "8 V (4 at 2.48 and 4 at 3.11 Å), 4 Ti at 2.55 Å and 2 Mn at 2.94 Å"}, "lowest_mixture_of_other_formulas": [{"formula": "VMn", "space_group": "Pm-3m", "share_of_atoms": 0.5, "formation_energy_eV_per_atom": -0.224, "structure_is_from": "the Materials Project"}, {"formula": "TiV2", "space_group": "I4/mmm", "share_of_atoms": 0.375, "formation_energy_eV_per_atom": -0.016, "structure_is_from": "Alexandria"}, {"formula": "Ti", "share_of_atoms": 0.125}], "energy_above_that_mixture_meV_per_atom": 54}, "notes_on_the_results": {"notes": ["Learned potentials relaxed some other structures of this formula and put them higher, and DFT didn't calculate them. The nearest is in space group Cmm2, and is estimated to lie about 115 meV per atom higher.", "The relaxed crystal is itself among the listed phases, one from Alexandria.", "This is the lowest state found from 16 collinear starts. With the two compared states relaxed and with the full k-points, this state lies within 0.1 meV per V or Mn atom of parallel spins."]}, "run_times": {"relaxation_and_ground_state": ["The learned potential PET-OMat, first guess at the structure, which DFT may not use (4 atoms): 7 s on 4 vCPUs (Intel Xeon).", "r²SCAN single point, 4 runs (spin-polarised): from 22 s (4 atoms, 160 k-points) to 1.9 min (4 atoms, 576 k-points, light settings) on 4 vCPUs (AMD EPYC), summing to 5.7 min.", "r²SCAN relaxation, 7 runs: from 11 s (4 atoms, 800 k-points, spin-polarised, 6 steps) to 50 s (4 atoms, 4,096 k-points, spin-polarised, 6 steps) on 16 vCPUs (AMD EPYC), summing to 3.3 min.", "r²SCAN single point, 21 runs (light settings): from 6 s (4 atoms, 576 k-points) to 73 s (8 atoms, 288 k-points, spin-polarised) on 4 vCPUs (AMD EPYC), summing to 11 min.", "r²SCAN single point (8 atoms, 768 k-points, spin-polarised): 11 s on 16 vCPUs (AMD EPYC).", "r²SCAN single point with band energies (4 atoms, 960 k-points, bands at 598 k-points): 14 s on 4 vCPUs (AMD EPYC).", "Together these used 2.1 vCPU-hours."]}}